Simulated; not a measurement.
{"formula": "YNbCo2Sb2", "space_group": "Pmn2_1", "property": "orbital make-up of the electronic states", "method": {"name": "r²SCAN, with Löwdin's projections of the states", "program": "our DFT code", "known_error": "In our tests on 61 crystals, our DFT code and VASP agreed within 0.05 eV on a centre and 1 point on a share nine times in ten, but another choice of orbitals often changes a share by 10 to 60% of itself, and typically moves a centre by 0.1 eV, or by 0.3 for an early metal's d and 0.7 for a metal's p."}, "notes": ["Our DFT code projects the states on free atoms' orbitals, made orthogonal by Löwdin's method, and our own script averages over energy, so counts and shares are approximate.", "A shell's centre is the mean energy of the middle 80% of its filled states, over all its element's atoms, and its marks are the means around their 10% and 90% points. Its count includes its share of the bonds, so a formally empty shell has one too.", "Energies are from the valence-band top, and states are counted down to −12 eV, or −17 for Y 4d, Nb 4d, Sb 5s and Sb 5p. A shell may have gaps between its marks, so its centre is a mean and needn't be a level. Weight in a distant band can pull a mark far out, and the centre too.", "The shares of the highest filled and the lowest empty state are means over any states that are degenerate with them. Those within 0.3 eV can differ, since a flatter band nearby can outweigh that state.", "The rest of the states lies in shells that aren't named, such as most elements' outer s, or in no orbital, as between the atoms. Most metals' empty p shells aren't projected on, so their neighbours' counts and shares take in part of that weight.", "The d shell of Y is wide enough to take in part of the neighbours' states, so its weight in the filled states can be too high.", "These states are calculated without spin–orbit coupling, which would split Sb 5p.", "The remaining notes are on the crystal's structure and ground state.", "r²SCAN puts the magnetic metals Cr, Fe and Co too low in energy beside many of their compounds, so one that has been made can seem unstable, most of all where that element is among its competing phases."], "caution": "The crystal's structure or ground state is in some doubt; see the notes after the results.", "structure": {"cell": {"a": 4.304, "b": 8.684, "c": 6.119}, "sites": [["Y", "2a", 0, 0.1223, 0], ["Nb", "2a", 0, 0.6212, 0.0164], ["Co", "2a", 0, 0.3899, 0.2731], ["Co", "2a", 0, 0.8445, 0.2309], ["Sb", "2a", 0, 0.1363, 0.4993], ["Sb", "2a", 0, 0.6209, 0.5197]], "relaxed_in": "r²SCAN", "starting_structure": "a calculated one from the Open Quantum Materials Database"}, "values": {"filled_shells": {"Y 4d": {"electrons_per_atom": 2.4, "centre_eV": -2.13, "lower_mark_eV": null, "upper_mark_eV": -0.3}, "Nb 4d": {"electrons_per_atom": 4.3, "centre_eV": -2.25, "lower_mark_eV": -5.2, "upper_mark_eV": -0.6}, "Co 3d": {"electrons_per_atom": 8.0, "centre_eV": -1.28, "lower_mark_eV": -2.9, "upper_mark_eV": -0.4}, "Sb 5s": {"electrons_per_atom": 1.5, "centre_eV": -9.88, "lower_mark_eV": -10.5, "upper_mark_eV": -7.6}, "Sb 5p": {"electrons_per_atom": 3.6, "centre_eV": -3.31, "lower_mark_eV": -5.0, "upper_mark_eV": -0.9}}, "shares_within_0.3_eV_of_the_valence_band_top_percent": {"Co 3d": 55, "Y 4d": 18, "Sb 5p": 12, "Nb 4d": 10, "the rest": 5}, "shares_within_0.3_eV_of_the_conduction_band_bottom_percent": {"Co 3d": 49, "Nb 4d": 26, "Y 4d": 11, "Sb 5p": 10, "Sb 5s": 1, "the rest": 3}, "shares_of_the_highest_filled_state_percent": {"Co 3d": 64, "Y 4d": 13, "Sb 5p": 9, "Nb 4d": 7, "the rest": 7}, "shares_of_the_lowest_empty_state_percent": {"Co 3d": 53, "Nb 4d": 28, "Y 4d": 10, "Sb 5p": 8, "the rest": 1}}, "ground_state": {"method": "r²SCAN", "program": "our DFT code", "energy_above_hull_meV_per_atom": 69, "magnetic_order": "none"}, "notes_on_the_results": {"notes": ["Part of Y 4d lies far down, among the s bands, which pull its lower mark down to −7.2 eV, so that isn't given as a value.", "The remaining notes are on the crystal's structure and ground state.", "Without spin–orbit coupling, a narrow gap in r²SCAN of a compound of Sb, Te, Hg or Tl can be too wide as well as too narrow."]}, "run_times": {"this_property": ["Our DFT code, r²SCAN single point with density of states (12 atoms, 72 k-points, 819-point k-mesh for the density of states): 50 s on 16 vCPUs (AMD EPYC)."]}}